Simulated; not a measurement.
{"formula": "LiNiPaO4", "space_group": "Imma", "property": "refractive index and optical absorption", "method": {"name": "r²SCAN+U by independent particles, moved to HSE06's gap, without excitons, local fields, phonons or spin–orbit coupling", "program": "dft", "known_error": "We have no test on magnets, and in our tests on 54 other crystals with direct gaps over 1.2 eV, it missed the refractive index measured below the gap by 3% on average."}, "notes": ["In a magnet one shift for all transitions is crude, and those within an ion's own shell, which colour many such crystals, are missing. If p, d or f levels of Pa form a band edge, spin–orbit coupling mixes them, which can brighten a weak or forbidden transition, though not one that parity forbids, and can shrink the spread between polarisations. r²SCAN+U misplaces the f levels of Pa, so the transitions from or to them are unreliable.", "Spin–orbit coupling, which is left out, narrows the band gap by an estimated 0.18 eV, and may move the onsets by as much.", "The onsets share the error of HSE06's gap. In our tests on 44 magnetic insulators of 3d metals, HSE06 missed the measured gap, mostly an edge of absorption, by 0.7 eV on average, and was usually too wide.", "The remaining notes are on the crystal's structure and ground state.", "Few compounds of Pa have been made, so a missing competing phase is likelier than usual.", "In our tests on oxides of divalent Mn or Ni, the gap in r²SCAN with a U was mostly too narrow, by up to 1.8 eV.", "With spin–orbit coupling a gap in r²SCAN+U is usually too narrow, so it needn't be nearer the real one than the gap without.", "r²SCAN+U can choose the wrong magnetic order, or give one to a crystal that really has none."], "values": {"refractive_index_at_long_wavelengths": 1.94, "electronic_permittivity": 3.78, "refractive_index_at_589_nm": 1.98, "refractive_index_at_589_nm_by_polarisation": {"along a": 1.87, "along b": 2.03, "along c": 2.03}, "birefringence_at_long_wavelengths": 0.155, "birefringence_at_589_nm": 0.163, "abbe_number": 38, "onset_of_direct_absorption_at_1_per_μm_eV": 4.81, "onset_above_band_gap_eV": 0.21, "onset_of_direct_absorption_at_10_per_μm_eV": 5.32, "direct_absorption_at_589_nm_per_μm": 0, "efficiency_of_an_ideal_solar_cell_0.5_μm_thick_by_direct_absorption_percent": 0.0}, "structure": {"cell": {"a": 6.021, "b": 7.145, "c": 8.282}, "sites": [["Li", "4e", 0, 0.25, 0.6176], ["Ni", "4c", 0.25, 0.25, 0.25], ["Pa", "4a", 0, 0, 0], ["O", "8h", 0, 0.0435, 0.2495], ["O", "8i", 0.2243, 0.25, 0.9951]], "relaxed_in": "r²SCAN+U (U = 2.4 eV on Ni)", "starting_structure": "a calculated one from the Alexandria database"}, "ground_state": {"method": "r²SCAN+U", "program": "dft", "energy_above_hull_meV_per_atom": 128, "magnetic_order": "antiferromagnetic"}, "notes_on_the_results": {"notes": ["Every transition is moved up by 1.52 eV, which makes the least direct gap 4.60 eV, as in HSE06. That is also its band gap.", "The transition across r²SCAN+U's least direct gap is forbidden or nearly so: its Kane energy 2|p|²/m is under 0.01 eV. The first transition at that point whose mean Kane energy is 1 eV or more lies 2.35 eV higher.", "Some polarisation reaches 1 per μm at 4.78 eV, and at 4.97 eV all of them do, a spread of 0.19 eV. By axis, it is first reached at 4.78 eV along a, 4.97 eV along b and 4.78 eV along c.", "Up to 12 eV, the mean ε₂, smoothed by 0.1 eV, has peaks of 4.3 at 7.5 eV, 4.9 at 8.5 eV and 3.9 at 10.2 eV."]}, "run_times": {"this_property": ["HSE06 single point with band energies (28 atoms, 3×3×3 k-mesh, bands at 7 k-points, spin-polarised): 8.2 min on 16 vCPUs (Intel Xeon).", "r²SCAN+U single point with independent-particle optics, 2 runs (28 atoms, 108 k-points, spin-polarised): 78 s (1 k-point for the optics, 111 empty bands) and 33 min (147 empty bands, k·p interpolation between the k-points) on 16 vCPUs (Intel Xeon).", "Together these used 11 vCPU-hours."]}}